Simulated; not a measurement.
{"formula": "Nb4Pd4Pt3", "space_group": "C2/m", "property": "electric field gradients and quadrupole couplings", "method": {"name": "r²SCAN", "program": "our DFT code", "known_error": "These runs use's own PAW data, which differ from the ground state's."}, "notes": ["The gradients are for atoms at rest. Vzz is the tensor's principal value of largest size. A coupling is the size of eQVzz/h, for the isotope's tabulated quadrupole moment Q (Stone, IAEA, INDC(NDS)-0833, 2021). A site's number counts its element's sites in the structure's order.", "Spin–orbit coupling is left out, which can move the gradients at and beside Pt. In our tests it moved some heavy elements' by next to nothing, and Bi's in Bi₂Se₃ by over half."], "caution": "Some of these results are doubtful; see the notes after them.", "structure": {"cell": {"a": 28.389, "b": 4.438, "c": 2.774, "beta": 94.03}, "sites": [["Nb", "4i", 0.1784, 0, 0.7034], ["Nb", "4i", 0.4457, 0, 0.3762], ["Pd", "4i", 0.0921, 0, 0.147], ["Pd", "4i", 0.2656, 0, 0.2613], ["Pt", "2a", 0, 0, 0], ["Pt", "4i", 0.3549, 0, 0.8244]], "relaxed_in": "r²SCAN", "starting_structure": "a calculated one from the Alexandria database"}, "values": {"sites": {"Nb1": {"Vzz_1e21_V_per_m2": -3.94, "asymmetry": 0.88, "isotope": "93Nb", "quadrupole_coupling_size_MHz": 30.5, "highest_NQR_line_MHz": 4.74}, "Nb2": {"Vzz_1e21_V_per_m2": -1.22, "asymmetry": 0.85, "isotope": "93Nb", "quadrupole_coupling_size_MHz": 9.42, "highest_NQR_line_MHz": 1.47}, "Pd1": {"Vzz_1e21_V_per_m2": 4.53, "asymmetry": 0.2, "isotope": "105Pd", "quadrupole_coupling_size_MHz": 72.4, "highest_NQR_line_MHz": 21.5}, "Pd2": {"Vzz_1e21_V_per_m2": -5.01, "asymmetry": 0.59, "isotope": "105Pd", "quadrupole_coupling_size_MHz": 79.9, "highest_NQR_line_MHz": 22.6}, "Pt1": {"Vzz_1e21_V_per_m2": 7.63, "asymmetry": 0.77, "Vzz_axis": "along b"}, "Pt2": {"Vzz_1e21_V_per_m2": 9.12, "asymmetry": 0.67, "Vzz_axis": "at 56° to its shortest bond (to Pd)"}}}, "ground_state": {"method": "r²SCAN", "program": "our DFT code", "energy_above_hull_meV_per_atom": 94, "magnetic_order": "none"}, "notes_on_the_results": {"notes": ["By Löwdin's projections in our DFT code, Pt1's d orbitals hold 8.88 electrons, and dxy + dx²−y² − (dxz + dyz)/2 − dz² is +0.05, with z along the axis of Vzz; Pt2's d orbitals hold 8.87 electrons, and dxy + dx²−y² − (dxz + dyz)/2 − dz² is −0.04, with z along the axis of Vzz. These counts move charge from anions to cations, so they compare only between sites with like neighbours, and to about 0.03 electron. A positive imbalance makes Vzz more positive, but uneven p orbitals, which aren't counted, often outweigh it.", "The gradient at Pd1, Pd2, Pt1 and Pt2 is what is left of large parts that cancel. In our repeats of gradients over 0.3 × 10²¹ V/m² that passed our other checks, our DFT code's and VASP's sizes differed by over a quarter at 3 of 36 sites of Pd.", "At Nb1, Nb2, Pd1 and Pd2, a coarser mesh of k-points may change the gradient by up to a quarter, or by 0.04 × 10²¹ V/m² where it is small.", "We haven't compared a gradient at Pt1 and Pt2 with measurement, so the known error doesn't cover it.", "Where the asymmetry is near 1, Vzz's sign and axis say little."]}, "run_times": {"this_property": ["Our DFT code, r²SCAN single point with electric field gradients (11 atoms, 1,152 k-points): 33 s on 16 vCPUs (Intel Xeon).", "Our DFT code, r²SCAN single point with electric field gradients on a coarser k-mesh as a check (11 atoms, 540 k-points): 1.8 min on 4 vCPUs (Intel Xeon).", "Our DFT code, r²SCAN single point (11 atoms, 540 k-points): 41 s on 16 vCPUs (Intel Xeon).", "Together these used 27 vCPU-minutes."]}}